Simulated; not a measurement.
{"formula": "K3La3SnS8", "space_group": "R-3m", "property": "refractive index and optical absorption", "method": {"name": "r²SCAN+rVV10 by independent particles, moved to HSE06's gap, without excitons, local fields, phonons or spin–orbit coupling", "program": "dft", "known_error": "In our tests on 54 crystals with direct gaps over 1.2 eV, it missed the refractive index measured below the gap by 3% on average, while Abbe numbers were about a quarter too high, and absorption near the edge was often only half the measured."}, "notes": ["r²SCAN+rVV10 misplaces the f levels of La, so the transitions from or to them are unreliable.", "The onsets share the error of HSE06's gap. In our tests on 150 semiconductors to which it gave 1 to 4 eV, HSE06 missed the measured gap by 0.3 eV on average, and was up to about 1 eV too narrow in ionic ones.", "The remaining notes are on the crystal's structure and ground state.", "The gap in r²SCAN+rVV10 is typically 20 to 30% too narrow, by our tests."], "caution": "Some of these results are doubtful; see the notes after them.", "structure": {"cell": {"a": 8.324, "c": 22.122}, "sites": [["K", "9d", 0.5, 0, 0.5], ["La", "9e", 0.5, 0, 0], ["Sn", "3a", 0, 0, 0], ["S", "6c", 0, 0, 0.2629], ["S", "18h", 0.151, 0.849, 0.0662]], "relaxed_in": "r²SCAN+rVV10", "starting_structure": "a calculated one from the Alexandria database"}, "values": {"refractive_index_at_long_wavelengths": 2.18, "electronic_permittivity": 4.76, "refractive_index_at_589_nm": 2.34, "refractive_index_at_589_nm_by_polarisation": {"across c": 2.41, "along c": 2.2}, "birefringence_at_long_wavelengths": 0.168, "birefringence_at_589_nm": 0.215, "abbe_number": null, "onset_of_direct_absorption_at_1_per_μm_eV": 1.92, "onset_above_band_gap_eV": 0.15, "onset_of_direct_absorption_at_10_per_μm_eV": 3.99, "direct_absorption_at_589_nm_per_μm": 2.1, "efficiency_of_an_ideal_solar_cell_0.5_μm_thick_by_direct_absorption_percent": 22.5}, "ground_state": {"method": "r²SCAN+rVV10", "program": "dft", "energy_above_hull_meV_per_atom": 65, "magnetic_order": "none"}, "notes_on_the_results": {"notes": ["Every transition is moved up by 0.57 eV, which makes the least direct gap 1.78 eV, as in HSE06. That is also its band gap.", "The transition across r²SCAN+rVV10's least direct gap, at Γ, is weak: its Kane energy 2|p|²/m is 0.41 eV, as a mean over polarisations (0.61 across c and 0.00 along c). That is summed over the 2 transitions within about 0.03 eV of the lowest. The first transition at that point whose mean Kane energy is 1 eV or more lies 2.03 eV higher.", "Some polarisation reaches 1 per μm at 1.84 eV, and at 2.06 eV all of them do, a spread of 0.22 eV. By axis, it is first reached at 1.84 eV across c and 2.06 eV along c.", "Up to 9 eV, the mean ε₂, smoothed by 0.1 eV, has peaks of 0.94 at 3.2 eV, 4.4 at 4.5 eV, 5.7 at 5.3 eV and 8.1 at 7.5 eV.", "Light of 589 nm lies above the direct gap, so the index there is the real part of a complex one, which we haven't tested and which can change fast with the wavelength. The mean index rises by 0.0179 from 656 to 486 nm, for an Abbe number of 75.1, which doesn't count, since the crystal absorbs at or near those wavelengths.", "Sunlight (AM1.5G) offers 20.3 mA/cm² above the band gap of 1.78 eV, of which a film 500 nm thick on a mirror, with no reflection at its front, absorbs 16.6. With only the radiative loss of a perfect absorber with that gap, a film's efficiency would be 22.5%.", "Spin–orbit coupling, which is left out, narrows the least direct gap by 0.05 eV, and may move the onsets by as much."]}, "run_times": {"this_property": ["HSE06 single point with band energies (15 atoms, 50 k-points, bands at 3 k-points): 87 s on 16 vCPUs (Intel Xeon).", "r²SCAN+rVV10 single point with independent-particle optics (15 atoms, 50 k-points, 175 bands, k·p interpolation between the k-points): 87 s on 4 vCPUs (Intel Xeon).", "r²SCAN+rVV10 single point with independent-particle optics (15 atoms, 50 k-points, 1 k-point for the optics, 60 empty bands): 50 s on 4 vCPUs (Intel Xeon).", "Together these used 32 vCPU-minutes."]}}